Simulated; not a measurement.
{"formula": "Ga2TeS2", "space_group": "I4_1md", "property": "quasiparticle band gap", "method": {"name": "G₀W₀ from r²SCAN, without phonons or spin–orbit coupling, but for the values that name the coupling", "program": "dft", "known_error": "In our tests on 16 semiconductors with heavy atoms, none an oxide, G₀W₀ from r²SCAN missed the measured band gap by 0.2 eV on average without spin–orbit coupling, and by 0.13 with it."}, "notes": ["For the gap with spin–orbit coupling, each band edge is moved as the coupling moves it in r²SCAN.", "Excitons absorb light below this gap: by some tens of meV in a covalent semiconductor, by up to several tenths of an eV in an oxide, and by 1 to 4 eV where molecular ions or separate groups, such as NO₂⁻ or VO₄³⁻, hold them.", "The DFT code gives the quasiparticle levels, and our own scripts extrapolate them in plane waves and k-points and interpolate them onto a denser mesh of k-points.", "Coordinates of k are in the reciprocal axes of the conventional cell."], "caution": "Some of these results are doubtful; see the notes after them.", "values": {"band_gap_eV": 3.53, "gap_type": "indirect", "valence_top_at": "Γ", "conduction_bottom_at": "zone-boundary point k = (0.5, 0, 0.5)", "least_direct_gap_eV": 3.65, "least_direct_gap_at": "Γ", "numerical_error_eV": 0.06, "quasiparticle_weight_at_valence_top": 0.77, "quasiparticle_weight_at_conduction_bottom": 0.79, "gap_between_the_same_states_in_r²SCAN_eV": 2.48, "gap_between_the_same_states_with_bare_exchange_eV": 8.8, "band_gap_with_spin_orbit_eV": 3.4, "least_direct_gap_with_spin_orbit_eV": 3.48}, "structure": {"cell": {"a": 7.079, "c": 10.117}, "sites": [["Ga", "8b", 0, 0.2222, 0], ["Te", "4a", 0, 0, 0.5883], ["S", "8b", 0, 0.2579, 0.2248]], "relaxed_in": "r²SCAN+rVV10", "starting_structure": "a calculated one from the Materials Project"}, "ground_state": {"method": "r²SCAN+rVV10", "program": "dft", "energy_above_hull_meV_per_atom": 0, "band_gap_eV": 2.44, "band_gap_with_spin_orbit_eV": 2.32, "magnetic_order": "none"}, "notes_on_the_results": {"notes": ["G₀W₀ starts from r²SCAN without rVV10, whose gap on this structure is 2.47 eV.", "In r²SCAN+rVV10 the valence-band top is at a point near k = (0.33, 0.33, 0), where G₀W₀'s band is too near its own top to tell which is higher.", "On 27 k-points, with the screening and the empty bands cut off at 100 eV, G₀W₀'s gap is an unconverged 3.46 eV. Extrapolating the mesh, from 8 and 27 points, changes that by +0.03 eV. Extrapolating the basis, by runs with harder PAW files and cutoffs of up to 260 eV on a coarser mesh, and by a remainder that is fitted to higher cutoffs in small cells, changes it by +0.03 eV. The numerical error is about ±0.06 eV, mostly from the basis."]}, "run_times": {"this_property": ["G₀W₀@r²SCAN quasiparticle energies with their ground state, 5 runs (10 atoms): from 13 s (2×2×2 k-mesh, 630 bands, 100 eV screening cutoff) to 2.8 min (3×3×3 k-mesh, 630 bands, 100 eV screening cutoff) on 4 vCPUs, summing to 5.0 min.", "G₀W₀@r²SCAN quasiparticle energies with their ground state (10 atoms, 4 k-points, 2,483 bands, 260 eV screening cutoff): 2.3 min on 16 vCPUs (Intel Xeon).", "r²SCAN+rVV10 single point with band energies (10 atoms, 75 k-points, bands at 4 k-points): 15 s on 4 vCPUs (AMD EPYC 9R45).", "r²SCAN single point, 2 runs (10 atoms): 7 s (75 k-points) and 13 s (144 k-points) on 4 vCPUs.", "r²SCAN single point with band energies, 2 runs (10 atoms, 75 k-points): 14 s (bands at 42 k-points) and 16 s (bands at 43 k-points) on 4 vCPUs.", "r²SCAN+SOC single point with band energies (10 atoms, 75 k-points, with a search for the band edges over many further k-points): 40 s on 4 vCPUs (AMD EPYC 9R45).", "Together these used 64 vCPU-minutes."]}}